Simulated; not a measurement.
{"formula": "SmOF", "space_group": "R-3m", "property": "point defect", "of": {"defect": "O on F's site"}, "method": {"name": "r²SCAN supercell at one k-point, searched from several starting structures in PBEsol, relaxed in VASP, given its energies by single points in our DFT code, corrected for its size, and set against HSE06's band edges", "program": "VASP 6.6.1 for the supercells' structures, with our DFT code for their energies, our DFT code for the band edges and the permittivity, and pydefect 0.10.1 for the correction", "known_error": "This sort of defect wasn't checked systematically, but donors' levels deeper than 0.1 eV were 0.4 eV from measured ones on average, and anion vacancies' 0.6 eV; formation energies were 0.5 eV off for Schottky and Frenkel pairs, nearly all in halides, and a like calculation of neutral oxygen vacancies was 0.8 eV off. All those tests but the oxygen vacancies' had VASP's energies for the supercells, and not our DFT code's. The cells weren't relaxed again in our DFT code, which would usually change the energies only slightly. A capture's relaxation and emission peak are more sensitive to that."}, "notes": ["Charges from +1 to −1 were calculated, in a supercell of 66 atoms whose images lie 10.3 Å apart. There, at one mean-value k-point, away from Γ, VASP relaxed nine defect structures with PBEsol, and then, with r²SCAN, the best at each charge that the defect held. A relaxation stops, often at its first step in the second functional, once it is predicted to gain under 4 meV more in the first or 8 meV in the second, and that gain is counted. One that runs out of steps may have up to 50 meV left. The size correction (after Kumagai and Oba) uses a static permittivity of 11.7 to 12.7 by axis.", "Aligned by the mean electrostatic potential, HSE06's valence-band top lies 0.71 eV below r²SCAN's, and its conduction-band bottom 0.40 eV above r²SCAN's, whose gap is 5.13 eV with the supercell's settings. The 4f electrons of Sm are held in the core, so any band edge, level or trapping that they would bring is left out. Unless it is said below, a deep level stays put while those edges move, so its depth changes by that edge's shift.", "The competing phases have Sm only as trivalent, so a real phase with another valence could raise the defect's least cost.", "The remaining notes are on the crystal's structure and ground state.", "Sm is calculated as trivalent, with its 4f electrons held in the core, so their moment and levels are left out. Its PAW file is pslibrary's, regenerated with an added f projector that was set by agreement with VASP.", "Sm's empty 4f level may really lie below the conduction band, and narrow the gap.", "The gap in r²SCAN is usually too narrow, unless a real 4f level lies inside it."], "caution": "Some of these results are doubtful; see the notes after them.", "structure": {"cell": {"a": 3.898, "c": 19.401}, "sites": [["Sm", "6c", 0, 0, 0.2419], ["O", "6c", 0, 0, 0.1215], ["F", "6c", 0, 0, 0.3697]], "relaxed_in": "r²SCAN", "starting_structure": "a calculated one from the Materials Project"}, "values": {"host_band_gap_eV": 6.24, "stable_charges": null, "transition_levels": [{"charges": "0/-1", "above_valence_band_eV": null, "below_conduction_band_eV": null}], "formation_energy_with_fermi_level_at_valence_band_top_eV": {"+1": null, "0": 1.43, "-1": 2.57}, "formation_energy_with_fermi_level_in_mid_gap_eV": -0.55, "growth_for_these_energies": {"favours_the_defect": "most", "chemical_potentials_from_elements_at_0_K_eV": {"O": -1.1, "F": -3.7}, "in_equilibrium_with": ["O₂ gas at 1000 K and 1 bar", "solid Sm₂O₃ from the Materials Project"]}, "opposite_growth": {"chemical_potentials_from_elements_at_0_K_eV": {"O": -6.49, "F": -5.99}, "in_equilibrium_with": ["elemental Sm", "solid SmF₃ from the Materials Project"], "adds_to_formation_energy_eV": 3.1}, "unpaired_electrons": {"0": 1, "-1": 0}, "capture_of_a_carrier": {"charge_before": 0, "captures": "electron", "zero_phonon_line_eV": 5.1, "relaxation_energy_eV": 1.29, "mean_phonon_energy_meV": 42, "huang_rhys_factor": 30.5, "classical_barrier_to_nonradiative_capture_eV": 2.8, "emission_peak_if_radiative_eV": 3.81, "emission_width_at_300_K_eV": 0.67}}, "ground_state": {"method": "r²SCAN", "program": "our DFT code", "energy_above_hull_meV_per_atom": 0, "magnetic_order_without_4f_moments": "none"}, "notes_on_the_results": {"notes": ["The formation energies and levels are from single points in our DFT code with r²SCAN, at the same k-point, on the structures that VASP relaxed: the perfect cell's and the defect's at charges of +1, 0 and −1. The elements' energies are our DFT code's too, as the chemical potentials are. The structures, the spins, the orbitals that decide which states count and the relaxation that follows a capture are VASP's. So are r²SCAN's own gap and band edges above, and the energy by which the perfect crystal traps a carrier, which therefore compares only roughly with the energies here. Our DFT code holds the 4f electrons of Sm in the core too, with an f projector that was set by agreement with VASP.", "At a charge of −1, it has 4 Sm at 2.35 Å, 3 F at 2.75 Å and 3 O at 2.84 Å, where F had 4 Sm at 2.49 Å, 3 F at 2.66 Å and 3 O at 2.79 Å. At a charge of 0, with one unpaired electron and 62% of the atoms' spin on one O, it has 4 Sm at 2.42 to 2.52 Å, 3 O at 2.61 to 2.84 Å and 3 F at 2.71 to 2.75 Å, where F had 4 Sm at 2.49 Å, 3 F at 2.66 Å and 3 O at 2.79 Å.", "At a charge of 0 the defect can capture an electron from the conduction-band bottom, which frees 5.10 eV. The atoms then move, by 3.5 amu^½ Å in mass-weighted distance, and give 1.29 eV to phonons, so the emission peaks at 3.81 eV. Of that relaxation, 0.43 eV is the correction for the cell's size, mostly for the ions' polarisation beyond it. The motion and its forces are only those within the cell. By the forces that set off that motion, the phonons' mean energy is 42 meV, and so the Huang–Rhys factor is 30. That makes the band 0.55 eV wide at half its height in the cold, and 0.67 eV at 300 K. The two states' parabolas cross 2.8 eV up, which is the classical barrier to capture without light. Any error in HSE06's gap passes into these energies. Stiff modes rule the phonons' mean energy, so the Huang–Rhys factor is a lower bound. The electron is taken from its band's edge, though by this method it first traps itself in this crystal, by perhaps 0.60 eV, which would lower the zero-phonon line by as much. In our tests in GaN, this method's emission peaks were 0.15 to 0.9 eV too low.", "F₂ and O₂ are taken as no richer than at 1000 K and 1 bar, and all else is at 0 K. With the Fermi level less than 3.67 eV below the conduction-band bottom its energy is below zero, so it would form until it had pushed the Fermi level back.", "Only the nearest neighbours are listed, so longer bonds may be left out. HSE06 often makes so wide a gap too narrow, by a few tenths of an eV or, in the widest, by over 2 eV, so levels may lie further from one edge or both than is given, and one just inside the true gap may be missed. The edges' error also passes into the formation energies of charged states, and of those with a shallow or localised carrier.", "At a charge of +1 this O may be lower if it bonds to a chalcogen atom of the host's, which the search didn't try at that charge. So the values that this is likeliest to change aren't given, and the others are for the structures that were found."]}, "run_times": {"this_property": ["Our DFT code, r²SCAN single point (6 atoms, 108 k-points): 3 s on 4 vCPUs (Intel Xeon 6975P-C).", "Our DFT code, HSE06 single point with band energies (6 atoms, 64 k-points, bands at 2 k-points): 18 s on 16 vCPUs (Intel Xeon).", "Our DFT code, r²SCAN single point with band energies (6 atoms, 256 k-points, bands at 4 k-points): 9 s on 4 vCPUs (Intel Xeon Platinum 8259CL).", "Our DFT code, r²SCAN DFPT Γ-point phonons, permittivity and Born charges with their ground state (6 atoms, 108 k-points): 70 s on 4 vCPUs (AMD EPYC).", "pydefect, finite-size charge corrections, 10 runs: 2 to 3 s each on 4 vCPUs (AMD EPYC), summing to 21 s.", "Our DFT code, r²SCAN single point, 4 runs (66 atoms, 1 k-point): from 9 s to 26 s (spin-polarised) on 16 vCPUs (Intel Xeon), summing to 65 s.", "Its runs, timed or not, include those on the perfect crystal, and any on an element, but not those behind its hull of competing phases."]}}